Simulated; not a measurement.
{"formula": "CuGeP2", "space_group": "I-42d", "property": "optical response and colour of a metal", "method": {"name": "r²SCAN", "program": "dft", "known_error": "In our tests on 21 metals, its reflectance near 633 nm missed the measured one by 4 percentage points in the median, but by 19 to 28 in copper, TiN and AuAl₂, and in an earlier test by 38 in VN."}, "notes": ["The spectrum is that of independent particles, without local fields or spin–orbit coupling. The free electrons' damping isn't calculated, but taken as 0.1 eV. The transitions between bands are smeared by 0.1 eV, and their lifetimes, which would smooth peaks and dips, are left out.", "A reflectance is a flat surface's at normal incidence, and the colour is that of its mirror reflection in daylight. They and ε are means over polarisations. The film is free-standing and has that mean ε, and the sunlight is AM1.5G. The sphere is far smaller than the wavelength, and a value for a range is a mean over photon energy. The dip is the lowest clear local minimum from 390 to 750 nm, and its place is only rough.", "r²SCAN puts the filled d bands of Cu too high, so any transitions from them begin too low, in a true metal by some tenths of an eV.", "The lowest plasmon is taken as the first energy at which ε₁ rises through zero with an ε₂ under 2, or under 5 if that zero is sharp. The strongest peak of energy loss can lie far higher."], "structure": {"cell": {"a": 5.318, "c": 10.509}, "sites": [["Cu", "4a", 0, 0, 0], ["Ge", "4b", 0, 0, 0.5], ["P", "8d", 0.2352, 0.25, 0.125]], "relaxed_in": "r²SCAN", "starting_structure": "a calculated one from the Alexandria database"}, "values": {"unscreened_plasma_energy_of_free_electrons_eV": 4.41, "least_unscreened_plasma_energy_over_polarisations_eV": 4.28, "polarisation_of_plasmon_and_onset": "none, as they are those of the mean ε", "lowest_plasmon_eV": 1.93, "interband_onset_eV": null, "width_of_clear_window_above_plasmon_eV": 0.0, "reflectance_percent": {"450 nm": 30, "550 nm": 18, "633 nm": 19, "650 nm": 27}, "permittivity_at_633_nm": {"ε1": 0.48, "ε2": 2.7}, "dip_in_reflectance": {"wavelength_nm": 600, "reflectance_percent": 11}, "interband_ε2": {"0.5 eV": 28, "0.75 eV": 18, "1 eV": 11, "1.25 eV": 7.4, "1.5 eV": 7.9, "2 eV": 2.2, "3 eV": 7.6, "5 eV": 10}, "colour_CIELAB": {"L*": 50, "a*": -1, "b*": -20, "C*": 20}, "sunlight_absorbed_by_an_opaque_piece_percent": 52, "daylight_through_a_10_nm_film_percent": 73, "width_of_hyperbolic_range_eV": 0.0, "absorption_of_a_small_sphere_in_water_um2_per_um3": {"400 to 700 nm": 13, "700 to 1350 nm": 16}, "mean_interband_ε2_from_800_to_2500_nm": 14}, "ground_state": {"method": "r²SCAN", "program": "dft", "energy_above_hull_meV_per_atom": 60, "magnetic_order": "none"}, "notes_on_the_results": {"notes": ["The free electrons' plasma energy is 4.41 eV (4.3 across c and 4.7 along c). With the transitions between bands, the lowest plasmon lies at 1.93 eV, where the mean ε₁ rises through zero and ε₂, with the free electrons' part, is 2.9. With such a loss a zero counts only if its width is under a fifth of its energy, and this one's width is 0.39 eV. By axis, the lowest plasmons are: none under 8 eV (a zero at 1.93 eV is too damped) across c and 1.93 eV along c.", "Up to 8 eV, the mean ε₂ of the transitions between bands has local peaks of 13 at 4.0 eV and 12 at 5.2 eV. It is already over 1 at 0.3 eV, the lowest energy that is looked at, so no onset is given. It is over 1 at the plasmon, so no clear window, in which it would stay under 1, opens there.", "At 633 nm, depending on the polarisation, it reflects 21% across c and 16% along c, a contrast of 4 points by the unrounded values.", "Between 0.5 and 5 eV, a small sphere of it in water absorbs with its most prominent peak at 1.79 eV, where its cross-section for each volume is 42 μm² per μm³ and ε is −2.2 + 3.1i. The sphere's plasmon needs ε₁ near −3.5 and a small ε₂.", "From 5.25 eV to 5.40 eV, ε₁ is negative for one polarisation and positive for another, and that is the widest of several such stretches. But to count as hyperbolic it has to be larger in size than ε₂ in both, and no such range is 0.05 eV wide. Within that stretch it comes nearest at 5.32 eV, where ε is −1.2 + 12i across c and 1.2 + 12i along c."]}, "run_times": {"this_property": ["r²SCAN single point with independent-particle optics (8 atoms, 392 k-points, 196-point k-mesh for the optics, 88 bands, k·p interpolation between the k-points): 42 s on 4 vCPUs (AMD EPYC)."]}}